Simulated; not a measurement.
{"formula": "Sc2US4", "space_group": "Cmcm", "property": "band gap", "method": {"name": "HSE06, without phonons or spin–orbit coupling", "program": "dft", "known_error": "In our tests HSE06 left no gap in two magnets that are measured to have one of about 1 eV or more."}, "notes": ["The calculation keeps the crystal's symmetry, so it could miss a gap that needs orbitals or charges to order, or atoms to pair.", "The remaining notes are on the crystal's structure and ground state.", "A partly filled 5f shell has several states in r²SCAN, and a calculation can end in one that is up to 0.1 eV per atom above the lowest, with another gap and another ranking of the magnetic orders. In our tests, r²SCAN's volumes for metals with moments on uranium ran from 4% too small to 7% too large.", "DFT can miss strong correlation in the 5f bands of uranium, so the real states at the Fermi level may be quite different.", "r²SCAN can give a metal moments that are too large, or that the real one lacks, and can choose the wrong order."], "caution": "The crystal's structure or ground state is in some doubt; see the notes after the results.", "structure": {"cell": {"a": 3.743, "b": 12.241, "c": 12.641}, "sites": [["Sc", "8f", 0, 0.3704, 0.0627], ["U", "4c", 0, 0.1182, 0.25], ["S", "4a", 0, 0, 0], ["S", "4c", 0, 0.4481, 0.25], ["S", "8f", 0, 0.2698, 0.6169]], "relaxed_in": "r²SCAN", "starting_structure": "a calculated one from the Alexandria database"}, "values": {"band_gap_eV": 0.0}, "ground_state": {"method": "r²SCAN", "program": "dft", "energy_above_hull_meV_per_atom": 18, "band_gap_eV": 0.0, "band_gap_with_spin_orbit_eV": 0.0, "magnetic_order": "ferromagnetic", "kind_of_order_is_decided_in_this_method": false}, "notes_on_the_results": {"notes": ["Neither spin has a gap at the Fermi level in HSE06.", "The remaining notes are on the crystal's structure and ground state.", "The ground state's moments on uranium are the spins alone, without the orbital moments that spin–orbit coupling brings. The real moments on uranium, and their order, may be quite different, and in many such metals they vanish.", "The magnetic order is undecided, since the lowest states are too close to rank with confidence."]}, "run_times": {"this_property": ["HSE06 single point with band energies (14 atoms, 72 k-points, bands at 10 k-points, spin-polarised): 1.7 h on 16 vCPUs (Intel Xeon).", "HSE06 single point with band energies, 2 runs (14 atoms, 72 k-points, bands at 10 k-points, spin-polarised): 7.6 to 11 min each on 32 vCPUs (AMD EPYC).", "PBEsol+U single point, 3 runs (14 atoms, 10 k-points, spin-polarised): 5 to 70 s each on 4 vCPUs, summing to 93 s.", "PBEsol+U search for the lowest filling of the orbitals (14 atoms, 10 k-points, spin-polarised, light settings): 43 s on 4 vCPUs (AMD EPYC).", "HSE06 single point with band energies, with its SCF unconverged, 2 runs (14 atoms, 72 k-points, bands at 10 k-points, spin-polarised): 1.8 to 2.6 min each on 32 vCPUs (AMD EPYC).", "Together these used 40 vCPU-hours."]}}